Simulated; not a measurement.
{"formula": "BaIn5", "space_group": "P6/mmm", "property": "plasma frequency and Fermi velocity", "method": {"name": "r²SCAN", "program": "The DFT code and BoltzTraP2 26.3.1", "known_error": "In our tests on 28 metals, its plasma frequencies missed the measured ones by 13% in the median and were mostly too high, most of all in the magnets Fe and FeSn, at 1.7 and 2.6 times the measured."}, "notes": ["BoltzTraP2 interpolated the bands from 1560 irreducible k-points. The sums over the Fermi surface are at 300 K, without spin–orbit coupling. The plasma frequency is Drude's, unscreened. All electrons are taken to have one mean free path λ, which isn't calculated. Correlations that make electrons heavier are left out."], "structure": {"cell": {"a": 5.197, "c": 7.597}, "sites": [["Ba", "1a", 0, 0, 0], ["In", "1b", 0, 0, 0.5], ["In", "4h", "1/3", "2/3", 0.2918]], "relaxed_in": "r²SCAN", "starting_structure": "a calculated one from the Alexandria database"}, "values": {"plasma_frequency_eV": 5.44, "rms_fermi_velocity_1e5_m_per_s": 7.94, "resistivity_times_mean_free_path_1e-16_ohm_m2": 14.3, "lowest_plasma_frequency_eV": 3.34, "highest_plasma_frequency_eV": 6.23, "resistivity_times_mean_free_path_along_best_axis_1e-16_ohm_m2": 11.4, "resistivity_times_mean_free_path_along_worst_axis_1e-16_ohm_m2": 29.1}, "ground_state": {"method": "r²SCAN", "program": "dft", "energy_above_hull_meV_per_atom": 79, "magnetic_order": "none"}, "notes_on_the_results": {"notes": ["The plasma frequency is 6.23 eV in the ab plane and 3.34 along c, with a root mean square of 5.44. On their own k-mesh, these sums have 0.53 states per eV and atom at the Fermi level.", "The resistivity times λ is 11.4 × 10⁻¹⁶ Ω m² in the ab plane and 29.1 along c, with a harmonic mean of 14.3."]}, "run_times": {"this_property": ["r²SCAN single point with band energies, 2 runs (6 atoms, 384 k-points): 9 s (bands at 105 k-points) and 11 s (bands at 48 k-points) on 4 vCPUs (AMD EPYC).", "r²SCAN single point with band energies, 7 runs (6 atoms, 384 k-points): from 7 s (bands at 320 k-points) to 23 s (bands at 1,560 k-points) on 16 vCPUs (AMD EPYC), summing to 78 s.", "BoltzTraP2, band interpolation and Boltzmann transport, 5 runs (6 atoms, 7 bands): from 11 s (48 irreducible k-points) to 32 s (1,560 irreducible k-points) on 4 vCPUs (AMD EPYC), summing to 87 s.", "Together these used 28 vCPU-minutes."]}}